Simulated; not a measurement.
{"formula": "K3NaFe2O8", "space_group": "P-3m1", "property": "relaxed structure and formation energy", "method": {"name": "r²SCAN+U (U = 2.5 eV on Fe)", "program": "dft", "known_error": "On oxides and halides with a U in our tests, it missed measured formation enthalpies by 0.03 eV per atom and volumes by 1% on average. Its competing phases and elements may have used any of our builds. Put on one zero, their energies agreed within 0.13 meV per atom in nine of ten, but about one magnetic run in fifty ended in another state."}, "notes": ["A learned potential took the relaxation's first steps, and DFT finished it. No distortion of lower symmetry was looked for, except any that an order of spins or orbitals brings, so the crystal may be unstable against one.", "The hull is built from a list of measured and predicted phases of these elements, in the same method. Most of those were relaxed by a learned potential and then loosely by DFT, which in a few left the potential's cell as it was.", "The energies of the metals with a U, and of O₂, F₂ and Cl₂, each have a shift that is fitted to measured formation enthalpies.", "A label such as K1 counts that element's sites, in the structure's order.", "The formation energy is relative to bcc K, bcc Na, Fe's fitted energy and O₂'s fitted energy.", "Our list of phases has no other structure of this formula, so none was compared.", "Its gap is called direct or indirect in the zone of the magnetic cell, which is twice as large as the crystal's primitive cell and folds its bands.", "In our tests on oxides, the gap in r²SCAN with a U missed measured ones by 0.5 eV on average, and was about as often too wide as too narrow.", "r²SCAN+U can choose the wrong magnetic order, or give one to a crystal that really has none."], "caution": "Some of these results are doubtful; see the notes after them.", "values": {"formation_energy_eV_per_atom": -1.387, "energy_above_hull_meV_per_atom": 88, "band_gap_eV": 2.05, "gap_is_direct": false, "least_direct_gap_eV": 2.07, "density_g_per_cm3": 2.92, "volume_Å3_per_atom": 15.41, "magnetic_order": "antiferromagnetic", "kind_of_order_is_decided_in_this_method": true, "net_moment_μB_per_formula_unit": 0.0, "dimensions_of_bonding": 3, "is_polar": false, "nearest_neighbours_Å": {"Fe–O": 1.61, "Na–O": 2.33, "K–O": 2.6}, "neighbours": {"K1": "12 O (6 at 2.89 and 6 at 3.33 Å)", "K2": "10 O (1 at 2.60, 6 at 2.90 and 3 at 3.08 Å)", "Na": "6 O at 2.33 Å [NaO₆ octahedron, angles 84 to 96°]", "Fe": "4 O (1 at 1.61 and 3 at 1.65 Å) [FeO₄ tetrahedron]", "O1": "1 Fe at 1.61 Å and 4 K (1 at 2.60 and 3 at 3.33 Å)", "O2": "1 Fe at 1.65 Å, 1 Na at 2.33 Å and 4 K (1 at 2.89, 2 at 2.90 and 1 at 3.08 Å)"}, "shortest_distances_of_other_pairs_Å": {"K–Fe": 3.27, "K–Na": 3.54, "Na–Fe": 3.93}, "lowest_mixture_of_other_formulas": [{"formula": "KO2", "space_group": "Immm", "share_of_atoms": 0.429, "formation_energy_eV_per_atom": -1.043, "structure_is_by_analogy": true}, {"formula": "KFeO2", "space_group": "Pbca", "share_of_atoms": 0.286, "formation_energy_eV_per_atom": -1.802, "structure_is_from": "the Materials Project"}, {"formula": "NaFeO2", "space_group": "R-3m", "share_of_atoms": 0.286, "formation_energy_eV_per_atom": -1.797, "structure_is_from": "the Materials Project"}], "energy_above_that_mixture_meV_per_atom": 88}, "structure": {"cell": {"a": 5.77, "c": 7.485}, "sites": [["K", "1a", 0, 0, 0], ["K", "2d", "1/3", "2/3", 0.3407], ["Na", "1b", 0, 0, 0.5], ["Fe", "2d", "1/3", "2/3", 0.7776], ["O", "2d", "1/3", "2/3", 0.9933], ["O", "6i", 0.1798, 0.8202, 0.6971]], "relaxed_in": "r²SCAN+U (U = 2.5 eV on Fe)", "before_relaxation": {"source": "a calculated one from the Materials Project", "space_group": "P-3m1", "cell": {"a": 5.906, "c": 7.658}, "sites": [["K", "1a", 0, 0, 0], ["K", "2d", "1/3", "2/3", 0.3348], ["Na", "1b", 0, 0, 0.5], ["Fe", "2d", "1/3", "2/3", 0.7742], ["O", "2d", "1/3", "2/3", 0.9878], ["O", "6i", 0.1811, 0.8189, 0.6957]]}}, "notes_on_the_results": {"notes": ["Through its 6 O, Na shares corners with 6 Fe. Through its 4 O, Fe shares corners with 3 Na. That count leaves out K.", "The relaxed crystal is itself among the listed phases, one from the Materials Project, and the Materials Project or the COD lists a sample in its space group.", "Occupations of the d shells' natural orbitals, out of 1 for each spin, with U = 2.5 eV on Fe: Fe, majority 0.99 × 2, 0.60, 0.59 × 2 and minority 0.49 × 3, 0.40 × 2.", "The electrons with a U may settle in several states, and this is the lowest that a search found in this cell."]}, "run_times": {"relaxation_and_ground_state": ["r²SCAN+U single point, 14 runs: from 6 s (14 atoms, 48 k-points, light settings) to 28 s (14 atoms, 144 k-points, spin-polarised, light settings) on 4 vCPUs (AMD EPYC), summing to 4.1 min.", "r²SCAN+U single point, 9 runs (spin-polarised): from 8 s (28 atoms, 24 k-points, light settings) to 36 s (28 atoms, 120 k-points) on 16 vCPUs (AMD EPYC), summing to 2.1 min.", "r²SCAN+U search for the lowest filling of the orbitals, 3 runs (spin-polarised, light settings): from 21 s (28 atoms, 8 k-points) to 94 s (14 atoms, 18 k-points) on 4 vCPUs (AMD EPYC), summing to 3.5 min.", "r²SCAN+U relaxation (14 atoms, 48 k-points, spin-polarised, 6 steps): 11 s on 16 vCPUs (AMD EPYC).", "r²SCAN+U single point with band energies, 2 runs (28 atoms, 120 k-points, spin-polarised): 37 s (bands at 37 k-points) and 47 s (bands at 72 k-points) on 16 vCPUs (AMD EPYC).", "Together these used 89 vCPU-minutes."]}}